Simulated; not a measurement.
{"formula": "Sr3Ni2Sn3", "space_group": "C2/m", "property": "plasma frequency and Fermi velocity", "method": {"name": "r²SCAN", "program": "The DFT code and BoltzTraP2 26.3.1", "known_error": "In our tests on 28 metals, its plasma frequencies missed the measured ones by 13% in the median and were mostly too high, most of all in the magnets Fe and FeSn, at 1.7 and 2.6 times the measured."}, "notes": ["BoltzTraP2 interpolated the bands from 6202 irreducible k-points. The sums over the Fermi surface are at 300 K, without spin–orbit coupling. The plasma frequency is Drude's, unscreened. All electrons are taken to have one mean free path λ, which isn't calculated. Correlations that make electrons heavier are left out."], "structure": {"cell": {"a": 18.066, "b": 4.349, "c": 5.654, "beta": 101.7}, "sites": [["Sr", "2a", 0, 0, 0], ["Sr", "4i", 0.1581, 0, 0.5647], ["Ni", "4i", 0.222, 0, 0.0762], ["Sn", "2d", 0, 0.5, 0.5], ["Sn", "4i", 0.3478, 0, 0.941]], "relaxed_in": "r²SCAN", "starting_structure": "a calculated one from the Alexandria database"}, "values": {"plasma_frequency_eV": 2.98, "rms_fermi_velocity_1e5_m_per_s": 4.1, "resistivity_times_mean_free_path_1e-16_ohm_m2": 25.2, "lowest_plasma_frequency_eV": 2.06, "highest_plasma_frequency_eV": 3.86, "resistivity_times_mean_free_path_along_best_axis_1e-16_ohm_m2": 16.5, "resistivity_times_mean_free_path_along_worst_axis_1e-16_ohm_m2": 43.8}, "ground_state": {"method": "r²SCAN", "program": "dft", "energy_above_hull_meV_per_atom": 82, "magnetic_order": "none"}, "notes_on_the_results": {"notes": ["The plasma frequency is 3.86 eV along b, 2.74 at 6° from the normal to the bc plane and 2.06 at 6° from c, with a root mean square of 2.98. On their own k-mesh, these sums have 0.55 states per eV and atom at the Fermi level.", "The resistivity times λ is 16.5 × 10⁻¹⁶ Ω m² along b, 28.0 at 4° from the normal to the bc plane and 43.8 at 4° from c, with a harmonic mean of 25.2."]}, "run_times": {"this_property": ["r²SCAN single point with band energies, 12 runs (8 atoms, 240 k-points): from 11 s (bands at 104 k-points) to 33 s (bands at 1,551 k-points) on 16 vCPUs (AMD EPYC), summing to 4.3 min.", "BoltzTraP2, band interpolation and Boltzmann transport, 4 runs (8 atoms): from 3 s (5 bands, 104 irreducible k-points) to 20 s (6 bands, 2,018 irreducible k-points) on 4 vCPUs (AMD EPYC), summing to 32 s.", "BoltzTraP2, band interpolation and Boltzmann transport (8 atoms, 6 bands, 6,202 irreducible k-points): 76 s on 32 vCPUs (AMD EPYC).", "Together these used 1.9 vCPU-hours."]}}